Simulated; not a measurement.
{"material": "Ag₉In₄ with Ni on 14 of 36 Ag sites", "family": "alloyed compounds of solder joints and wire bonds", "design": {"compound": "Ag9In4", "pad_additive": "Ni", "pad_percent": 40, "solder_additive": "none", "solder_percent": 40}, "method": "r²SCAN with PAW at 550 eV and 0.25 eV of Methfessel–Paxton smearing, on a k-mesh that stands for a block about 54 Å wide (80 Å for cells of up to eight atoms). The cell and atoms are relaxed within their starting symmetry, from a measured structure or a listed one that a learned potential may have relaxed. Additives sit where the learned potential PET-MAD, by relaxing candidates, finds them lowest. The elements and rivals were relaxed beforehand in the same way. Where a crystal has no moments and its bands overlap by under 0.4 eV, its gap is given too, in r²SCAN and HSE06, without spin–orbit coupling.", "check_against_measurements": {"summary": "For plain compounds the change of volume passed its check against diffraction, where differences between two missed by 1.6 percentage points (root mean square, 106 crystals), or 2.1 for those of Fe and Co (19). So did an additive's effect on it in alloys without Fe or Co, missing by 0.8 in 10 series. The heat was compared with calorimetry on 52 crystals, and on 11 additions, whose effects it missed by 3.7 kJ for each mole of atoms, against a bar of 2.5, and the energy above rivals is unchecked.", "properties": {"change of volume": {"bar": "missed, with an error in an additive's effect of 1.01 percentage points in alloys with Fe or Co, the only ones that missed, against a bar of 1 and 1.7 for predicting no change", "least_change_taken_as_resolved": "2.2 percentage points"}, "heat of reaction": {"bar": "missed, with an error in a change of 11 kJ for each mole of atoms, against a bar of 8 and 27 for predicting no change", "least_change_taken_as_resolved": "11.1 kJ/mol of atoms"}}}, "no_result": "The crystal did not come to rest.", "run_times": ["search of arrangements with the learned potential PET-MAD (52 atoms): 1,135 s on 16 vCPUs (Intel Xeon).", "r²SCAN relaxation of the cell (52 atoms): 8,106 s on 16 vCPUs (Intel Xeon).", "r²SCAN relaxation of the cell, 8 runs (52 atoms): 4,980 to 5,838 s each on 60 vCPUs (Intel Xeon)."]}